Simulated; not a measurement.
{"material": "amorphous SiO₂/largely crystalline HfO₂ with an oxide layer of 75% Ba and 25% Sr", "family": "dipole layers between amorphous silica and largely crystalline hafnia", "design": {"dopant": "Sr", "codopant": "Ba", "share": 75}, "added_cations_1e14_per_cm2": {"Ba": 5.44, "Sr": 1.81}, "method": "Learned potentials made this structure. NEP89 quenched the two films, and PET-MAD relaxed them, and then, with every mass set to 25 u, melted the middle of the stack at 5000 K, held it at 3200 K for 4.5 ps, cooled it to 1400 K in 9 ps and then to 100 K, and relaxed it. r²SCAN at 500 eV (PAW, Γ point, dipole correction) then relaxed it for up to 12 steps, towards 0.12 eV/Å. Atoms tagged 0 stayed where the potentials put them, and those tagged 2 moved as one body. The undoped stacks' and crystalline oxides' values were calculated beforehand in the DFT code, with the same PAW files. A threshold shift is the vacuum step of a blank, which is the same stack with a layer of HfO₂, less this stack's.", "check_against_measurements": "This method missed its check: for six elements, differences between mean shifts were 0.32 V off, where 0.25 was allowed and predicting no change gives 0.44. That supports a large change's direction, and not its size. The other quantities are unchecked. No measured shift was compared for Ba. Measured with Sr alone, in other stacks: the most negative of five caps of unknown dose (Kirsch et al., Applied Physics Letters, 2008), whose shifts were 0.25 to 0.6 V in size (Sivasubramani et al., VLSI Symposium 2007).", "limits": "There is no silicon channel, gate metal or fixed charge, and the layer was put at the interface by hand. The potentials have no explicit long-range electrostatics. PET-MAD's energies favour large dipoles more than r²SCAN's do, so it probably exaggerates differences between layers. The slab's free faces can set its gap. The melt's height is fixed by an assumed volume for each oxide, which the added thickness mostly repeats.", "note": "This is one small glass. Its step scatters from glass to glass by 0.6 to 1.2 V, depending on the layer, so only the mean of many is a prediction. A state's shares are as the DFT code divides it among the atoms, and another division would give other shares.", "zero_of_the_shifts": "The blank only adds HfO₂ to HfO₂, which should shift nothing, yet its vacuum step lies 0.26 ± 0.05 V from that of the stack with no layer, for an unknown cause. So the zero of these shifts is unsure by about that much, and those from the blank were mostly more negative than the measured ones.", "threshold_shift_of_all_cells_V": {"mean": -1.369, "standard_error": 0.078, "cells": 128, "mean_from_the_stack_with_no_layer": -1.104}, "r2SCAN": {"vacuum_step_hafnia_less_silica_eV": -0.059, "slab_gap_eV": 3.746, "highest_filled_state_shares": {"O": 0.92, "Si": 0.0, "Hf": 0.05, "Sr": 0.0, "Ba": 0.03}, "lowest_empty_state_shares": {"O": 0.64, "Si": 0.1, "Hf": 0.01, "Sr": 0.02, "Ba": 0.23}, "threshold_shift_V": -1.237, "largest_force_left_eV_per_angstrom": 0.248, "dopants": {"Ba": {"effective_coordination_number": 5.0, "oxygen_bond_angstrom": 2.662, "share_of_its_oxygens_on_Si": 0.44, "share_of_its_oxygens_on_Hf": 0.6}, "Sr": {"effective_coordination_number": 5.02, "oxygen_bond_angstrom": 2.49, "share_of_its_oxygens_on_Si": 0.3, "share_of_its_oxygens_on_Hf": 0.7}}, "Si_O_Si_bridges": 44, "oxygens_on_one_Si": 8, "O_O_bonds": 0}, "structure_from_the_learned_potentials": {"cell_angstrom": [10.5, 10.5, 29.0], "elements": "O O Si O O O O Si O O O Si O O O Si O Si Si O O O O O O O Si O Si Si O O O Si O O Si O Si O Si O O O O Si O O Si O Si O O O O Si O O Si O O Si Si O O Si Si O Si Si O O O O Hf O O O O O O O O O Hf Hf O Hf Hf O O Hf O Hf O O O Hf O Hf Hf O O O O O O Hf Hf O O O Hf Hf O O Hf O Hf O O Hf O O O Hf O O O O Hf Hf O Hf O O O Hf O O O O Hf Hf Sr O O Ba O Ba Ba O O O Sr O Ba O Ba Ba", "tags": "1000100110000110010010110010011010101111100110011111001110000100111100112212111222122212111221121121212122212211121212112222122111122211211121211111111111111111", "positions_angstrom": [[6.374, 9.1, 9.67], [10.329, 9.98, 5.23], [3.38, 1.358, 5.934], [6.757, 5.049, 8.127], [0.816, 9.512, 9.691], [6.169, 8.656, 5.43], [4.841, 9.188, 7.612], [2.188, 9.025, 10.447], [2.662, 4.736, 10.273], [3.032, 5.545, 5.005], [8.821, 7.913, 5.306], [7.364, 7.682, 5.974], [7.902, 3.769, 6.158], [8.575, 7.599, 10.151], [3.25, 2.168, 10.269], [0.332, 0.782, 6.049], [10.494, 8.426, 7.339], [4.174, 2.095, 8.933], [10.331, 9.633, 8.428], [9.469, 2.91, 8.154], [8.935, 3.789, 10.55], [4.723, 3.605, 8.754], [4.469, 6.18, 9.107], [5.34, 0.94, 9.213], [10.488, 4.592, 6.45], [1.016, 7.548, 5.04], [10.098, 3.672, 9.5], [3.54, 8.05, 5.668], [9.413, 3.357, 6.594], [3.268, 6.227, 10.228], [7.764, 6.587, 15.219], [0.295, 0.471, 7.652], [0.775, 2.754, 10.24], [10.304, 8.426, 5.708], [2.272, 7.437, 10.04], [1.853, 0.997, 5.613], [7.952, 9.967, 13.358], [3.976, 6.42, 11.699], [3.205, 3.647, 13.675], [5.881, 6.301, 13.321], [2.186, 3.291, 10.815], [9.912, 2.078, 5.726], [6.963, 6.157, 5.67], [5.963, 4.92, 10.798], [0.554, 4.853, 8.854], [3.625, 4.202, 5.771], [1.872, 6.428, 7.171], [2.169, 9.461, 11.963], [7.771, 8.477, 9.051], [3.612, 9.608, 9.831], [5.536, 4.945, 9.201], [6.928, 8.744, 13.905], [3.558, 1.579, 7.54], [3.666, 2.724, 5.082], [4.583, 4.084, 12.857], [5.008, 9.798, 9.083], [2.774, 4.794, 14.721], [4.324, 0.111, 5.466], [2.386, 6.914, 5.687], [5.187, 4.408, 6.139], [7.48, 7.823, 7.573], [9.245, 7.731, 11.703], [4.714, 9.126, 6.011], [2.556, 3.998, 6.995], [8.242, 6.794, 12.618], [7.215, 7.112, 13.834], [5.185, 5.415, 12.177], [2.048, 3.436, 12.436], [6.7, 4.818, 6.516], [1.29, 4.928, 7.407], [8.885, 9.318, 12.147], [8.757, 9.801, 8.856], [6.451, 5.662, 23.93], [1.201, 8.416, 22.17], [2.799, 3.099, 18.663], [1.193, 5.689, 21.979], [4.251, 9.944, 18.033], [3.406, 2.03, 17.101], [6.424, 4.836, 20.202], [4.705, 8.418, 22.158], [4.703, 0.443, 21.973], [6.451, 0.412, 23.926], [3.544, 7.368, 16.591], [2.948, 5.664, 23.924], [9.954, 9.536, 22.468], [8.199, 1.699, 23.563], [2.888, 4.371, 20.353], [8.2, 6.948, 23.56], [1.318, 0.375, 19.867], [0.849, 6.516, 15.58], [10.07, 4.372, 20.239], [4.701, 1.701, 23.557], [4.7, 3.167, 22.168], [4.792, 0.338, 19.794], [8.744, 1.937, 18.469], [9.951, 8.101, 23.995], [2.88, 6.916, 20.272], [8.028, 0.325, 19.552], [6.449, 8.104, 23.982], [4.566, 5.669, 19.858], [4.701, 6.953, 23.552], [8.236, 10.114, 17.668], [6.449, 2.854, 23.991], [4.946, 7.341, 18.942], [1.197, 3.164, 22.167], [9.948, 5.659, 23.93], [8.207, 8.413, 22.17], [2.44, 0.33, 16.684], [9.946, 4.283, 22.46], [9.947, 2.852, 23.988], [7.751, 7.362, 18.687], [10.065, 6.974, 19.918], [8.306, 5.916, 19.777], [2.947, 4.284, 22.46], [9.929, 10.169, 20.194], [2.954, 8.103, 23.981], [3.136, 8.22, 18.69], [9.954, 0.411, 23.939], [9.981, 3.469, 18.219], [1.598, 6.962, 18.161], [2.948, 2.853, 23.987], [2.954, 9.536, 22.456], [8.206, 0.438, 21.982], [4.702, 5.688, 21.975], [8.49, 4.783, 18.117], [1.199, 1.7, 23.559], [2.955, 0.412, 23.924], [6.271, 1.545, 19.325], [3.349, 2.171, 14.202], [6.463, 9.699, 20.32], [8.887, 1.141, 16.346], [6.451, 4.285, 22.462], [8.197, 3.16, 22.168], [1.198, 6.95, 23.559], [4.134, 4.634, 18.088], [3.19, 1.608, 19.943], [8.198, 5.688, 21.978], [1.163, 5.857, 19.878], [7.087, 1.79, 15.964], [2.96, 9.602, 20.356], [1.196, 0.441, 21.978], [1.589, 9.704, 18.201], [6.457, 9.536, 22.457], [2.369, 5.816, 16.6], [5.294, 0.941, 14.601], [0.59, 0.607, 16.03], [8.904, 10.482, 14.556], [1.167, 0.754, 13.511], [3.142, 10.032, 15.056], [2.49, 7.715, 13.795], [6.231, 8.234, 17.007], [9.75, 3.036, 16.243], [0.974, 2.025, 18.781], [1.337, 4.506, 18.036], [6.49, 3.357, 17.796], [0.198, 7.272, 12.072], [9.79, 5.048, 14.366], [7.019, 0.629, 12.764], [9.918, 8.091, 17.427], [7.743, 1.551, 10.53]]}, "structure_after_r2SCAN": {"cell_angstrom": [10.5, 10.5, 29.0], "elements": "O O Si O O O O Si O O O Si O O O Si O Si Si O O O O O O O Si O Si Si O O O Si O O Si O Si O Si O O O O Si O O Si O Si O O O O Si O O Si O O Si Si O O Si Si O Si Si O O O O Hf O O O O O O O O O Hf Hf O Hf Hf O O Hf O Hf O O O Hf O Hf Hf O O O O O O Hf Hf O O O Hf Hf O O Hf O Hf O O Hf O O O Hf O O O O Hf Hf O Hf O O O Hf O O O O Hf Hf Sr O O Ba O Ba Ba O O O Sr O Ba O Ba Ba", "tags": "1000100110000110010010110010011010101111100110011111001110000100111100112212111222122212111221121121212122212211121212112222122111122211211121211111111111111111", "positions_angstrom": [[6.373, 9.068, 9.674], [10.329, 9.98, 5.23], [3.38, 1.358, 5.934], [6.757, 5.049, 8.127], [0.862, 9.46, 9.645], [6.169, 8.656, 5.43], [4.841, 9.188, 7.612], [2.189, 8.926, 10.454], [2.644, 4.648, 10.279], [3.032, 5.545, 5.005], [8.821, 7.913, 5.306], [7.364, 7.682, 5.974], [7.902, 3.769, 6.158], [8.512, 7.376, 9.967], [3.266, 2.082, 10.214], [0.332, 0.782, 6.049], [10.494, 8.426, 7.339], [4.212, 2.075, 8.916], [10.331, 9.633, 8.428], [9.469, 2.91, 8.154], [8.955, 3.724, 10.561], [4.723, 3.605, 8.754], [4.489, 6.132, 9.134], [5.36, 0.903, 9.182], [10.488, 4.592, 6.45], [1.016, 7.548, 5.04], [10.107, 3.651, 9.498], [3.54, 8.05, 5.668], [9.413, 3.357, 6.594], [3.295, 6.12, 10.256], [7.9, 6.329, 15.094], [0.295, 0.471, 7.652], [0.786, 2.69, 10.151], [10.304, 8.426, 5.708], [2.337, 7.348, 10.034], [1.853, 0.997, 5.613], [7.958, 9.665, 13.152], [4.014, 6.224, 11.737], [3.399, 3.14, 13.468], [5.989, 5.941, 13.344], [2.189, 3.171, 10.767], [9.912, 2.078, 5.726], [6.963, 6.157, 5.67], [6.058, 4.845, 10.757], [0.551, 4.846, 8.85], [3.625, 4.202, 5.771], [1.872, 6.428, 7.171], [2.124, 9.252, 11.988], [7.758, 8.442, 9.041], [3.616, 9.565, 9.864], [5.566, 4.916, 9.205], [6.955, 8.445, 13.751], [3.558, 1.579, 7.54], [3.666, 2.724, 5.082], [4.685, 3.772, 12.651], [4.999, 9.76, 9.104], [3.042, 4.093, 14.699], [4.324, 0.111, 5.466], [2.386, 6.914, 5.687], [5.187, 4.408, 6.139], [7.48, 7.823, 7.573], [9.204, 7.494, 11.488], [4.714, 9.126, 6.011], [2.556, 3.998, 6.995], [8.274, 6.546, 12.443], [7.326, 6.829, 13.703], [5.235, 5.196, 12.144], [2.11, 3.168, 12.384], [6.7, 4.818, 6.516], [1.29, 4.928, 7.407], [8.772, 9.069, 11.859], [8.766, 9.761, 8.89], [6.525, 4.478, 23.763], [1.275, 7.232, 22.002], [2.892, 2.003, 18.426], [1.267, 4.504, 21.811], [4.267, 8.881, 17.882], [3.308, 0.936, 16.774], [6.524, 3.722, 20.018], [4.779, 7.234, 21.991], [4.778, -0.742, 21.806], [6.526, -0.772, 23.758], [3.307, 6.568, 16.429], [3.023, 4.479, 23.757], [10.028, 8.352, 22.3], [8.274, 0.514, 23.395], [2.931, 3.232, 20.167], [8.274, 5.763, 23.393], [1.389, -0.723, 19.727], [0.646, 5.477, 15.438], [10.13, 3.224, 20.066], [4.775, 0.516, 23.389], [4.774, 1.982, 22.0], [4.853, -0.791, 19.674], [8.79, 0.904, 18.421], [10.025, 6.916, 23.827], [2.952, 5.777, 20.134], [8.08, -0.758, 19.461], [6.523, 6.919, 23.814], [4.631, 4.525, 19.695], [4.775, 5.768, 23.384], [8.234, 9.097, 17.535], [6.523, 1.669, 23.824], [4.936, 6.152, 18.665], [1.271, 1.979, 22.0], [10.022, 4.474, 23.763], [8.281, 7.228, 22.002], [2.508, -0.856, 16.578], [10.02, 3.098, 22.293], [10.022, 1.667, 23.82], [7.764, 6.263, 18.558], [10.109, 5.83, 19.846], [8.369, 4.821, 19.604], [3.022, 3.1, 22.293], [9.996, 9.046, 20.005], [3.028, 6.918, 23.814], [3.148, 7.103, 18.57], [10.028, -0.774, 23.772], [10.104, 2.35, 18.147], [1.567, 5.887, 18.09], [3.023, 1.668, 23.82], [3.028, 8.351, 22.289], [8.281, -0.747, 21.815], [4.776, 4.503, 21.807], [8.668, 3.773, 17.832], [1.273, 0.515, 23.392], [3.03, -0.773, 23.756], [6.332, 0.44, 19.279], [3.613, 1.624, 13.787], [6.529, 8.543, 20.127], [8.947, 0.113, 16.249], [6.525, 3.1, 22.294], [8.272, 1.975, 22.0], [1.272, 5.765, 23.391], [4.36, 3.377, 18.008], [3.282, 0.502, 19.694], [8.272, 4.503, 21.811], [1.232, 4.724, 19.746], [7.168, 0.866, 15.909], [3.049, 8.486, 20.212], [1.271, -0.744, 21.811], [1.623, 8.574, 18.134], [6.532, 8.351, 22.289], [2.226, 4.925, 16.382], [5.236, 0.152, 14.548], [0.598, -0.652, 16.005], [9.06, 10.018, 14.27], [1.25, 0.401, 13.671], [3.176, 9.217, 14.823], [2.045, 7.143, 13.604], [6.22, 7.333, 16.922], [9.944, 1.905, 16.151], [1.04, 0.932, 18.667], [1.442, 3.427, 17.829], [6.594, 2.26, 17.827], [0.198, 7.13, 11.726], [9.127, 4.073, 15.009], [7.031, 0.383, 12.698], [9.946, 7.153, 17.438], [7.728, 1.5, 10.548]]}, "run_times": ["melt and quench of 2 cells with the learned potential PET-MAD, 64 runs (160 atoms): 3,698 to 8,943 s each on 4 vCPUs (AMD EPYC, Intel Xeon).", "r²SCAN relaxation, 128 runs (160 atoms): 133 to 767 s each on 16 vCPUs (AMD EPYC, Intel Xeon).", "HSE06 single point, 4 runs (160 atoms): 456 to 1,087 s each on 16 vCPUs (AMD EPYC, Intel Xeon)."]}